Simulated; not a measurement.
{"formula": "LaAgOS", "space_group": "P4/nmm", "property": "Seebeck coefficient against doping and temperature", "of": {"carriers": "holes"}, "method": {"name": "Boltzmann equation at a constant relaxation time, on HSE06's bands with spin–orbit coupling, as our own script fitted them to its levels and r²SCAN's", "program": "The DFT code and BoltzTraP2 26.3.1", "known_error": "In our only tests with gaps over 1 eV in r²SCAN, on three oxides and TiCoSb, whose gaps reach 2.2 eV, it fell short of all 14 measured coefficients, typically by a third. Our checks add no k-points between the lines that a note describes, so a value can occasionally be off by several times what they show, above all where many bands cross near an edge, as in a supercell."}, "notes": ["Each mass is that of one parabolic band with as many holes and the same conductivity or Seebeck coefficient.", "The values without an axis are for grains of all orientations side by side.", "While one sign of carrier conducts, the coefficient depends on how the relaxation time changes with energy, and not on its length. The second set of values has scattering in proportion to the density of states, which in doped crystals missed measurements by more, nearly always falling short, and sometimes had the wrong sign.", "The highest power factor is sought among the dopings of 10¹⁷ to 10²¹ per cm³ that give the coefficient the carriers' own sign, and leave the Fermi level within 0.5 eV of the gap.", "Doping only moves the Fermi level in the static crystal's bands, which is crude at 10²¹ per cm³. Phonon drag and polarons are left out, and whether the crystal can be so doped or so heated isn't calculated.", "The remaining notes are on the crystal's structure and ground state.", "r²SCAN puts Cu's and Ag's filled d levels too high, so such a compound's gap is typically 0.6 to 1.1 eV too narrow, and can close."], "structure": {"origin_choice": 2, "cell": {"a": 4.069, "c": 9.1}, "sites": [["Ag", "2a", 0.75, 0.25, 0], ["La", "2c", 0.25, 0.25, 0.3646], ["O", "2b", 0.75, 0.25, 0.5], ["S", "2c", 0.25, 0.25, 0.8081]], "relaxed_in": "r²SCAN", "starting_structure": "a measured one from the Crystallography Open Database"}, "values": {"net_doping_per_cm3": [1e+18, 1e+19, 1e+20, 1e+21], "seebeck_coefficient_microvolt_per_K": {"300 K": [540, 346, 172, 51], "600 K": [649, 451, 259, 100], "900 K": [708, 510, 315, 139]}, "seebeck_coefficient_with_scattering_by_density_of_states_microvolt_per_K": {"300 K": [441, 251, 103, 7], "600 K": [562, 365, 180, 43], "900 K": [628, 430, 238, 77]}, "seebeck_coefficient_by_axis_microvolt_per_K": {"a": {"300 K": [543, 350, 177, 55], "600 K": [655, 457, 265, 104], "900 K": [712, 514, 319, 140]}, "c": {"300 K": [526, 331, 153, 16], "600 K": [618, 420, 228, 76], "900 K": [682, 484, 290, 131]}}, "conductivity_over_relaxation_time_1e18_per_ohm_m_s": {"300 K": [0.031, 0.31, 3.0, 22], "600 K": [0.026, 0.26, 2.5, 20], "900 K": [0.022, 0.22, 2.1, 18]}, "conductivity_over_relaxation_time_by_axis_1e18_per_ohm_m_s": {"a": {"300 K": [0.037, 0.37, 3.6, 29], "600 K": [0.033, 0.33, 3.2, 26], "900 K": [0.028, 0.28, 2.7, 23]}, "c": {"300 K": [0.019, 0.19, 1.7, 7.5], "600 K": [0.013, 0.13, 1.2, 6.9], "900 K": [0.0095, 0.095, 0.91, 6.3]}}, "fermi_level_below_the_valence_band_top_eV": {"300 K": [-0.09, -0.02, 0.05, 0.2], "600 K": [-0.25, -0.13, 0.0, 0.18], "900 K": [-0.44, -0.26, -0.07, 0.15]}, "conductivity_mass_in_electron_masses": {"300 K": [0.91, 0.91, 0.95, 1.3], "600 K": [1.1, 1.1, 1.1, 1.4], "900 K": [1.3, 1.3, 1.3, 1.6]}, "seebeck_mass_in_electron_masses": {"300 K": [1.4, 1.5, 1.6, 1.7], "600 K": [1.7, 1.7, 1.7, 1.8], "900 K": [1.8, 1.8, 1.8, 1.8]}, "highest_power_factor_over_relaxation_time_1e10_W_per_m_K2_s": {"300 K": 9.5, "600 K": 23, "900 K": 35}, "doping_at_that_power_factor_per_cm3": {"300 K": 2e+20, "600 K": 4e+20, "900 K": 7e+20}, "seebeck_coefficient_at_that_power_factor_microvolt_per_K": {"300 K": 128, "600 K": 154, "900 K": 163}, "gap_of_these_bands_eV": 2.35}, "ground_state": {"method": "r²SCAN", "program": "dft", "energy_above_hull_meV_per_atom": 0, "magnetic_order": "none"}, "notes_on_the_results": {"notes": ["The bands are r²SCAN's, corrected by a fit to HSE06's own levels at 49 k-points. Near the edges the fit misses a point that is left out of it by about 2 meV, on average.", "The bands have a gap of 2.35 eV, against a gap of 1.76 eV in r²SCAN with spin–orbit coupling. HSE06 places f bands only roughly, so these results would be unreliable if the narrow f bands of La lay near a band edge, which this calculation doesn't tell.", "Within 0.3 eV of their top, the valence bands have maxima at Γ (one valley) and at Γ (one valley, 0.04 eV lower).", "The sums count the calculated bands' states within 1.2 eV of the band edges, with BoltzTraP2's limit on the Fermi function's argument (fd._FD_XMAX) set to 60. For the second set, our script finds the mean squared velocity at each energy in bins of 0.005 meV, on up to eight randomly shifted k-meshes.", "BoltzTraP2 interpolated the bands from 415 k-points that symmetry leaves distinct, and misses further points near the edges by about 1 meV. The crystal's lattice planes lie up to 9.1 Å apart, so each k-point near a band edge was put on a line of 16 across the zone, at right angles to those planes. As a check, the sums were repeated with lines of half as many, and with a Fourier series that is smoother from one line to the next, each time with other random shifts. That changes the given tables of Seebeck coefficients and conductivities by 2% or less, with a coefficient's size taken as at least 86 μV/K and at most 500."]}, "run_times": {"this_property": ["r²SCAN+SOC single point with band energies, 5 runs (8 atoms, 64 k-points): from 8 s (bands at 40 k-points) to 45 s (bands at 159 k-points) on 16 vCPUs, summing to 1.9 min.", "r²SCAN+SOC single point with band energies (8 atoms, 64 k-points, bands at 10 k-points): 27 s on 4 vCPUs (AMD EPYC).", "Gaussian-process model of a hybrid's correction to the bands, 3 runs: 1 s each on 4 vCPUs, summing to 3 s.", "HSE06+SOC single point with band energies, 2 runs (8 atoms, 32 k-points, light settings): 86 s (bands at 17 k-points) and 1.9 min (bands at 22 k-points) on 16 vCPUs (AMD EPYC).", "BoltzTraP2, band interpolation and Boltzmann transport, 3 runs (8 atoms, 6 bands): from 15 s (226 irreducible k-points) to 19 s (415 irreducible k-points) on 4 vCPUs (AMD EPYC), summing to 52 s.", "BoltzTraP2, band interpolation and search for valleys (8 atoms, 6 bands, 104 irreducible k-points): 3 s on 4 vCPUs (AMD EPYC).", "Together these used 89 vCPU-minutes."]}}